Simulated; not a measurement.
{"step": "Ni(tmeda)Cl2* → Ni(tmeda)Cl* + Cl*", "covered_by": "Cl*, 8 in the cell, or 5.2 a nm²", "abbreviations": {"tmeda": "tetramethylethylenediamine, C6H16N2"}, "face": "NiSi(111)", "about": "Part of a network of reactions for the thermal atomic layer deposition of NiSi on itself. The slab was cut from the crystal at rev-vdW-DF2's lattice (a = 5.156, b = 3.364, c = 5.600 Å), and is 8.2 Å thick, with its lowest 57% of atoms held and Ni and Si outermost. In rev-vdW-DF2 it had the lowest surface energy, by only 1 to 3%, of 39 endings of 9 low-index faces that aren't polar, each in its smallest cell, at chemical potentials midway between those of the film's equilibria with its two neighbouring solids. In rev-vdW-DF2's tests of this slab with Cl, CO and an adatom, a finer k-mesh than the energies' moved an energy of adsorption by up to 0.01 eV (0.8%), a wider cell (where the site was the same) by 0.009 eV (0.7%), and more held layers by 0.03 eV (2.3%), where the percentages are of those energies' mean size.", "method": "Plane-wave PAW DFT in our DFT code. rev-vdW-DF2 made the structures and vibrations, from starts that learned potentials proposed, and r²SCAN+rVV10, optB88-vdW and RPBE are single points on those structures. optB88-vdW is close kin to rev-vdW-DF2, so their agreement shows little. RPBE has no dispersion, so it binds large fragments too weakly, to the slab and to each other. A star marks what is adsorbed. Energies are electronic, with no zero-point energy unless they say so. PET-MAD ran with D3 dispersion. The slab is Ni56Si64, with its lowest 68 atoms held, in a cell of 1.54 nm² by 27.5 Å, with a dipole correction. Its k-mesh is 2×2 shifted for structures and 3×3 shifted for energies, which are extrapolated from a Gaussian smearing of 0.2 eV. Each energy had a search for lower electronic states. rev-vdW-DF2's also tested for a magnet, and the other methods have spin only where it found one. In a bond or a structure the slab's atoms are marked (s) and the layer's (l), and z is from the slab's highest atom under the layer alone. Atoms count as bonded within 1.22 times the sum of their covalent radii plus 0.1 Å, and hollows of different stacking aren't told apart. Wavenumbers are with the slab held still, so by the reduced mass the stretch of a bond to one of its atoms is too low, by up to about half where that atom is much the lighter. The layer is held still too, so the stretch of a heavy atom's bond to one of its light atoms can be several times too low. The layer's copies are spectators, and whatever the equation names is added to them. Every structure has that same count, which stay whole on the slab but are arranged anew, and its energy is taken against the layer alone, as its own search arranged it, which needn't be the lowest way. What is added can squeeze the spectators into the rest of a small cell, which can cost more than on a wide face at this coverage. Only a metal atom that is added, bare or in a complex, may bond to spectators, and not if one of its ligands is their like. Any other bond to one counts as another species, and so as another step. Whether such a layer would form, or last at a process's temperature, isn't tested here. Each reactant and product is at its lowest found, in a cell of its own with the whole layer. But Ni(tmeda)Cl2* was sought by landing the free molecule, so a lower form may lie behind a barrier. A path may pass through such a form, and the values still count from the given one.", "the_layer_alone_in_rev-vdW-DF2": {"copies_by_their_bonds": {"Cl to 1 Si": 8}}, "search": "The learned potential PET-MAD began 18 scans and 40 guesses with the bonds half made, tried tops in 64 further arrangements of the spectators, and refined the lowest. DFT tried 4 of its lowest paths, and a lower one may exist. Moves between sites, of the spectators too, are taken to be faster than the step.", "known_errors": ["Against 15 barriers of small molecules on Ru, Rh, Ir and NiAl, derived from measurements (three are those of functionals that match molecular beams, one of them RPBE), the mean absolute error was 0.41 eV (46% of the mean size) in rev-vdW-DF2, 0.50 (55%) in r²SCAN+rVV10, 0.35 (39%) in optB88-vdW and 0.16 (18%) in RPBE. On average rev-vdW-DF2 put the 7 from the gas 0.56 eV (77%) too low, the 5 splittings on the surface 0.29 eV (31%) too low and the 3 recombinations 0.28 eV (22%) too high. In rev-vdW-DF2, 29 differences between them of over 0.2 eV (0.87 on average) were 58% off, and 86% had the right sign. So rev-vdW-DF2 missed our pass mark (0.2 eV and 25%, with differences under 50% off and 85% right in sign). RPBE met it. Trends between faces are barely tested. No measured case had a halogen, a precursor or a large ligand, or was on Mo or a silicide.", "In all 26 whole reactions that were checked against tabulated enthalpies (of metal halides, carbonyls and RuO₄), all four methods put the way from the gaseous precursor to the film too far uphill, by a mean 1.6 to 1.9 eV a molecule (47% to 57% of the mean size). Their spread doesn't show this error, and how it's shared among the steps is unknown.", "That check is of clean faces. Among spectators only two values were checked, water's binding among O on Ru and CO's barrier to burning among O on Rh (with 0.44 of a layer, against the measured 0.5), and the mean absolute error was 0.18 eV (20% of the mean size) in rev-vdW-DF2, 0.33 (37%) in r²SCAN+rVV10, 0.18 (21%) in optB88-vdW and 0.27 (30%) in RPBE. These are too few for a pass.", "A lower arrangement may exist. A fragment that is no step's reactant has seldom had such a start.", "Of 161 random states and tops on covered faces, a search twice as long from another seed found one lower by over 0.1 eV for 29 (18%), by 1.12 eV at most, and only a higher one for 25. It found one for 1 of the 2 that had none.", "In 14 random cases with no spin in the narrower cells, VASP's r²SCAN+rVV10 gave the saddles' heights over their two ends within 0.008 eV of this program's on average (1.0% of their mean size), and 0.04 eV at worst."], "outcome": "The top is a saddle that was converged on DFT's forces, with a negative curvature along its mode. DFT relaxations from its two sides gave the structures before and after it. Those could stop at 0.05 eV/Å, so either may be a shelf and no true minimum.", "top_above_the_reactants_eV": {"covered": {"rev-vdW-DF2": 0.05, "r²SCAN+rVV10": -0.14, "optB88-vdW": 0.04, "RPBE": 0.17, "range": "0.31 eV, of values near zero (0.19 eV without RPBE)"}, "clean": {"rev-vdW-DF2": 0.11, "r²SCAN+rVV10": 0.17, "optB88-vdW": 0.11, "RPBE": 0.06}}, "top_above_the_free_molecule_eV": {"covered": {"rev-vdW-DF2": -1.14, "r²SCAN+rVV10": -1.0, "optB88-vdW": -1.37, "RPBE": 1.08, "range": "2.45 eV, 214% of their mean size (0.37 eV without RPBE)", "signs": "differ, but only by RPBE's"}, "clean": {"rev-vdW-DF2": -2.1, "r²SCAN+rVV10": -2.01, "optB88-vdW": -2.24, "RPBE": -0.44}}, "rise_of_the_top_from_the_clean_face_eV": {"rev-vdW-DF2": 0.95, "r²SCAN+rVV10": 1.01, "optB88-vdW": 0.87, "RPBE": 1.52, "range": "0.65 eV, 60% of their mean size (0.14 eV without RPBE)", "signs": "agree"}, "rates": {"about": "By transition-state theory, at kT/h over the highest in free energy of the top and the two sides, with no tunnelling, diffusion or count of equivalent paths. Where two fragments meet, a constant is per site, and is to be multiplied by both coverages. The adsorbate's atoms vibrate harmonically on a rigid slab, with imaginary modes and those under 50 cm⁻¹ raised to that, which understates the entropy of what is loosely bound. They leave out the layer's own vibrations and the entropy of its arrangements. The products apart have no energy here, so no rise to them is counted.", "°C": [200, 300, 400], "forward": {"rev-vdW-DF2_zero_point_change_to_the_top_eV": -0.01, "rev-vdW-DF2_prefactor_over_the_top_at_300_°C_per_s": "3.6e+12", "log10_rate_constant_per_s": {"rev-vdW-DF2": [12.1, 12.2, 12.2], "r²SCAN+rVV10": [13.0, 13.1, 13.1], "optB88-vdW": [12.2, 12.3, 12.4], "RPBE": [10.8, 11.1, 11.4], "range": [2.2, 2.0, 1.7], "range_without_RPBE": [0.9, 0.9, 0.9]}}, "from_the_gas": {"about": "Of an ideal gas that is trapped at every collision, and then either leaves or takes this step, on 15 sites a nm². It assumes a free way to where the path begins, which may be a ready hole in the layer, so the real chance may be orders of magnitude lower.", "collisions_per_site_and_s_at_10_Pa": [5200.0, 4700.0, 4300.0], "log10_chance_per_collision_if_the_way_in_is_free": {"rev-vdW-DF2": [0.0, 0.0, 0.0], "r²SCAN+rVV10": [0.0, 0.0, 0.0], "optB88-vdW": [0.0, 0.0, 0.0], "RPBE": [-17.3, -15.1, -13.5], "range": [17.3, 15.1, 13.5], "range_without_RPBE": [0.0, 0.0, 0.0]}}}, "in_rev-vdW-DF2": {"apart": {"Ni(tmeda)Cl2*": "Cl to 1 Si (×2)"}, "along_the_path": {"before": {"eV_against_the_top_on_the_structures_mesh": -0.07, "parting_Ni1–Cl26_Å": 2.27, "bonded": "Cl to 1 Si (×2)"}, "top": {"eV_against_the_top_on_the_structures_mesh": 0.0, "parting_Ni1–Cl26_Å": 2.51, "bonded": "Ni to 1 Si; Cl to 1 Si (×2)"}, "after": {"eV_against_the_top_on_the_structures_mesh": -0.55, "parting_Ni1–Cl26_Å": 3.93, "bonded": "Ni to 1 Ni and 1 Si; Cl to 1 Ni and 1 Si; Cl to 1 Si"}}, "at_the_top": {"bonds_to_the_slab_Å": {"Ni1–Si(s)": [2.84], "Cl26–Si(s)": [2.23], "Cl27–Si(s)": [2.17]}, "own_bonds_Å": {"Ni1–N6": 2.07, "C2–N6": 1.48, "N6–C7": 1.48, "N6–C11": 1.48, "C11–C14": 1.51, "Ni1–N17": 2.15, "C14–N17": 1.48, "N17–C18": 1.48, "N17–C22": 1.48, "Ni1–Cl26": 2.51, "Ni1–Cl27": 2.32}, "bader_charge_e": -0.45, "bader_charges_e": {"Ni1": 0.63, "C2": 0.29, "N6": -0.94, "C7": 0.29, "C11": 0.3, "C14": 0.31, "N17": -0.94, "C18": 0.29, "C22": 0.3, "Cl26": -0.67, "Cl27": -0.68}, "work_function_eV": {"the_layer_alone": 5.55, "with_it": 3.97}, "moment_of_the_cell_μB": 1.15, "wavenumbers_cm-1": "25i 48 53 64 76 85 100 102 134 155 168 185 189 203 225 230 244 257 271 279 282 290 314 377 388 439 452 472 490 580 763 792 923 935 987 992 1001 1029 1049 1078 1080 1106 1143 1168 1194 1222 1226 1266 1269 1335 1368 1388 1388 1413 1416 1424 1426 1428 1434 1443 1446 1448 1452 1455 1463 2898 2898 2902 2904 2906 2910 2982 3003 3013 3015 3021 3029 3048 3060 3063 3068", "to_the_nearest_spectators_Å": ["H13–Cl(l) 2.51", "H8–Cl(l) 2.85", "H9–Cl(l) 2.88"], "structure_Å": "Ni1 0.00 0.00 2.55; C2 -1.25 1.46 4.75; H3 -0.27 1.27 5.22; H4 -2.02 1.54 5.54; H5 -1.19 2.41 4.21; N6 -1.60 0.37 3.81; C7 -2.85 0.74 3.12; H8 -2.70 1.68 2.57; H9 -3.13 -0.05 2.41; H10 -3.67 0.89 3.84; C11 -1.80 -0.90 4.56; H12 -2.42 -0.71 5.46; H13 -2.35 -1.59 3.91; C14 -0.46 -1.49 4.96; H15 -0.61 -2.42 5.53; H16 0.09 -0.79 5.61; N17 0.36 -1.75 3.76; C18 -0.10 -2.98 3.09; H19 0.58 -3.20 2.25; H20 -0.07 -3.83 3.79; H21 -1.11 -2.87 2.69; C22 1.77 -1.96 4.17; H23 2.38 -2.21 3.30; H24 1.82 -2.80 4.89; H25 2.16 -1.05 4.65; Cl26 -0.07 2.42 1.89; Cl27 2.25 0.30 2.07; Si(s) -1.01 -0.47 -0.06; Si(s) -0.72 1.99 -0.20; Si(s) 2.30 0.28 -0.10; Cl(l) -3.68 -2.65 2.07; Cl(l) -4.85 3.48 2.07; Cl(l) -5.91 -0.05 1.65"}}, "notes": ["Each method takes the free molecule at its own lowest spin, with 0 unpaired electrons in rev-vdW-DF2, but 2 in r²SCAN+rVV10 and 2 in RPBE. On the surface they all began from rev-vdW-DF2's spin, so one that favours another may bind it too weakly, by up to several tenths of an eV.", "Ni(tmeda)Cl2* is bound differently on the clean face (Ni to 1 Si; Cl to 1 Si (×2)), so the two faces' values are of unlike states.", "Where a top lies below the reactants or the products, the barrier is only the rise to the higher of those.", "In RPBE the reactant lies above the free molecule at this structure, so barriers and rates from that state mean little there."], "doubts": ["The barrier to getting through the layer from the gas has no estimate here, and may be what limits this step.", "Some of these results are doubtful; see the notes after them."], "notes_on_the_results": {"doubts": ["On PET-MAD 17 of 112 starts of Ni(tmeda)Cl2* on the clean face broke up, so it may split as it lands. Its state is only the lowest that stayed whole."]}, "run_times": ["a search for a fragment's layers with the learned potential PET-MAD (144 atoms): 4,273 s on 16 vCPUs (AMD EPYC).", "anneals by molecular dynamics, and relaxations with a learned potential, and not DFT (128 atoms): 38 s on one shared H100.", "relaxations with a learned potential, and not DFT (128 atoms): 1 s on one shared H100.", "rev-vdW-DF2 relaxation of a slab in our DFT code, 5 runs (128 atoms): 82 to 273 s each on 16 vCPUs (AMD EPYC, Intel Xeon).", "rev-vdW-DF2 single point on a slab in our DFT code, with a search for lower electronic states, 3 runs (128 atoms): 94 to 1,439 s each on 16 vCPUs (Intel Xeon).", "a search for a fragment's poses with the learned potential PET-MAD (147 atoms): 1,884 s on 16 vCPUs (AMD EPYC).", "a search for a step's saddles with the learned potential PET-MAD, 2 runs (147 to 155 atoms): 2,157 to 3,626 s each on 16 vCPUs (AMD EPYC, Intel Xeon).", "a search for a fragment's poses among spectators with the learned potential PET-MAD (155 atoms): 570 s on 16 vCPUs (AMD EPYC).", "rev-vdW-DF2 search for a saddle and its ends in our DFT code, with the learned potential PET-MAD choosing the steps (155 atoms): 9,870 s on 16 vCPUs (Intel Xeon).", "r²SCAN+rVV10 single point on a slab in our DFT code, with a search for lower electronic states (128 atoms): 222 s on 16 vCPUs (AMD EPYC).", "optB88-vdW single point on a slab in our DFT code, with a search for lower electronic states (128 atoms): 84 s on 16 vCPUs (AMD EPYC).", "RPBE single point on a slab in our DFT code, with a search for lower electronic states (128 atoms): 151 s on 16 vCPUs (Intel Xeon).", "rev-vdW-DF2 single point on a slab in our DFT code, with a search for lower electronic states (155 atoms): 334 s on 32 vCPUs (AMD EPYC).", "r²SCAN+rVV10 single point on a slab in our DFT code, with a search for lower electronic states (155 atoms): 320 s on 32 vCPUs (AMD EPYC).", "optB88-vdW single point on a slab in our DFT code, with a search for lower electronic states (155 atoms): 336 s on 32 vCPUs (Intel Xeon).", "RPBE single point on a slab in our DFT code, with a search for lower electronic states (155 atoms): 217 s on 32 vCPUs (AMD EPYC).", "rev-vdW-DF2 force constants of an adsorbate by finite differences in our DFT code, 5 runs (155 atoms): 1,771 to 3,699 s each on 16 vCPUs (AMD EPYC, Intel Xeon)."]}